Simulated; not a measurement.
{"material": "Ag(111) on YAlO₃(100) (orthorhombic perovskite structure)", "family": "metal films on oxides and halides", "design": {"metal": "Ag(111)", "substrate": "YAlO3(100)"}, "interface": "Ag(111) on YAlO₃(100) (orthorhombic perovskite structure)", "metal_structure": "fcc", "model": "A clean film on a clean face, at 0 K. It is strained to a common cell with at least six of its atoms to a layer, and never to a smaller one or a multiple of that, even where the two lattices match, so it usually meets the face at many different sites. The work of adhesion is the work to part them, or twice the metal's surface energy if that is less. The contact angle follows from it by the Young–Dupré equation.", "method": "r²SCAN+rVV10 with PAW at 450 eV, in the DFT code. The learned potential PET-MAD searched for the face's reconstruction and the film's placing, and DFT relaxed the lowest that it found, with the ceramic's lower half held and the film's outer layers rigid. There is no dipole correction. Each material's crystal and surface energy, and an insulator's band edges, were calculated once beforehand, and aren't among this design's timed runs.", "check_against_measurements": {"summary": "The work of adhesion was compared with published wetting, mostly read at second hand (Harding 1970, Ogino 1973, Li 1992, Gladkikh 2015, and others). Nearly all is of liquid drops, whose works were divided by 0.78, the median ratio of the liquids' measured tensions to the calculated surface energies. On 46 pairs, changes were 0.73 J/m² off, against 0.84 for predicting none, but changes of substrate alone were no better than predicting none, and Fe, Co and Ni on silica came out about 1 J/m² too low. So the least change is supported only for a change of metal. A single contact angle, fitted to all pairs, does better, at 0.60. Pairs that reacted in the laboratory were left out, though some are allowed here, such as Ti on MgO. The angle was not scored, and the height and the barrier are unchecked. Three pairs that were found later, on Y₂O₃ and BaTiO₃, were missed by 0.4 to 0.6 J/m², and leave those figures nearly as they are. Only 16 of the listed crystals were compared, so the rest are unchecked, as are films of Sb, Bi and compounds.", "properties": {"work of adhesion": {"bar": "missed, with an error in a change of 0.73 J/m² where at most 0.45 was allowed, and 73% of signs right where 80% were needed", "least_change_taken_as_resolved": "0.8 J/m²"}}, "failed": {"a work of adhesion's change between two substrates": "an error in a change of 0.68 J/m², against a bar of 0.45 and 0.60 for predicting no change"}}, "work_of_adhesion_J_per_m2": 0.87, "work_to_part_J_per_m2": 0.87, "work_to_part_before_sides_relax_J_per_m2": 0.95, "work_to_part_by_PET_MAD_J_per_m2": 0.53, "given_back_as_sides_relax_J_per_m2": {"film": 0.01, "ceramic": 0.07}, "contact_angle_degrees": 107, "metal_surface_energy_J_per_m2": 1.24, "ceramic_surface_energy_mean_of_both_faces_J_per_m2": 1.93, "first_layer_above_highest_ceramic_atom_angstrom": 2.28, "first_layer_to_nearest_ceramic_atom": {"Ag–O": {"least_angstrom": 2.32, "mean_angstrom": 2.89, "film_atoms": 11, "film_atoms_near_the_least": 4, "near_means_within_angstrom": 0.35}, "Ag–Y": {"least_angstrom": 3.1, "mean_angstrom": 3.59, "film_atoms": 11, "film_atoms_near_the_least": 4, "near_means_within_angstrom": 0.35}, "Ag–Al": {"least_angstrom": 3.28, "mean_angstrom": 3.79, "film_atoms": 11, "film_atoms_near_the_least": 4, "near_means_within_angstrom": 0.35}}, "in_the_top_angstrom_of_a_cell_of_the_bare_face": "4 O, 1 Y and 2 Al", "area_angstrom2": 76.1, "film_principal_strains": [0.0109, -0.0484], "angle_as_laid_between_film_shortest_in_plane_bond_and_face_shortest_repeat_degrees": 13.4, "k_mesh": [4, 3, 1], "electron_barrier_with_HSE06_edges_eV": 3.37, "ceramic_HSE06_gap_on_its_mesh_eV": 7.38, "barrier_range_over_the_middle_atoms_eV": 0.25, "barrier_definition": "The bulk's HSE06 conduction edge, lined up on the electrostatic potential at the slab's middle atoms, less the slab's r²SCAN+rVV10 Fermi level. The range is the span of those atoms' line-ups. That span is between single sites of a thin, relaxed slab, and isn't the mean's error. In 173 test designs the innermost atoms alone moved the mean by at most about 0.25 eV.", "bulk_HSE06_and_r2SCAN_edges_seconds_on_16_CPUs": 37, "crystals": ["YAlO₃ is indexed in Pnma, with a = 5.310 Å, b = 7.362 Å, c = 5.168 Å, as DFT relaxed it. It started from the Materials Project's entry mp-3792, which PET-MAD relaxed first."], "structure_relaxed_by_PET_MAD": {"cell_angstrom": [[-7.362, 0.0, 0.0], [0.0, -10.337, 0.0], [0.0, 0.0, 30.383]], "elements": ["O", "O", "O", "O", "Y", "Y", "O", "O", "Al", "Al", "Al", "Al", "O", "O", "Y", "Y", "O", "O", "O", "O", "O", "O", "O", "O", "Y", "Y", "O", "O", "Al", "Al", "Al", "Al", "O", "O", "Y", "Y", "O", "O", "O", "O", "O", "O", "O", "O", "Y", "Y", "O", "O", "Al", "Al", "Al", "Al", "O", "O", "Y", "Y", "O", "O", "O", "O", "O", "O", "O", "O", "Y", "Y", "O", "O", "Al", "Al", "Al", "Al", "O", "O", "Y", "Y", "O", "O", "O", "O", "Ag", "Ag", "Ag", "Ag", "Ag", "Ag", "Ag", "Ag", "Ag", "Ag", "Ag", "Ag", "Ag", "Ag", "Ag", "Ag", "Ag", "Ag", "Ag", "Ag", "Ag", "Ag", "Ag", "Ag", "Ag", "Ag", "Ag", "Ag", "Ag", "Ag", "Ag", "Ag", "Ag", "Ag", "Ag", "Ag", "Ag", "Ag", "Ag", "Ag", "Ag", "Ag", "Ag", "Ag"], "positions_angstrom": [[-7.246, -3.524, 5.5], [-7.246, -8.692, 5.5], [-3.8, -3.524, 5.5], [-3.8, -8.693, 5.5], [-1.842, -2.726, 6.146], [-1.842, -7.895, 6.146], [-5.522, -0.428, 6.19], [-5.522, -5.597, 6.19], [-7.26, -5.041, 6.499], [-7.26, -10.21, 6.499], [-3.785, -5.041, 6.499], [-3.785, -10.21, 6.499], [-1.841, -4.952, 6.425], [-1.841, -10.12, 6.425], [-5.522, -2.613, 6.552], [-5.522, -7.782, 6.552], [-3.39, -1.499, 7.439], [-3.39, -6.668, 7.439], [-0.292, -1.499, 7.439], [-0.292, -6.668, 7.439], [-4.002, -4.132, 8.054], [-4.002, -9.301, 8.054], [-7.042, -4.132, 8.054], [-7.042, -9.301, 8.054], [-1.841, -0.115, 8.748], [-1.841, -5.284, 8.748], [-5.522, -2.137, 8.93], [-5.522, -7.305, 8.93], [-7.33, -2.571, 9.038], [-7.33, -7.74, 9.038], [-3.714, -2.571, 9.038], [-3.714, -7.74, 9.038], [-1.841, -2.997, 9.087], [-1.841, -8.166, 9.087], [-5.522, -5.116, 9.427], [-5.522, -10.284, 9.427], [-0.323, -1.067, 10.169], [-0.323, -6.236, 10.169], [-3.358, -1.067, 10.169], [-3.358, -6.236, 10.169], [-7.051, -3.645, 10.691], [-7.052, -8.815, 10.688], [-3.995, -3.646, 10.692], [-3.995, -8.814, 10.689], [-1.841, -2.54, 11.369], [-1.844, -7.711, 11.368], [-5.523, -0.432, 11.682], [-5.522, -5.597, 11.686], [-0.019, -5.177, 11.78], [-0.018, -10.348, 11.777], [-3.664, -5.178, 11.78], [-3.666, -10.348, 11.779], [-1.842, -4.73, 11.917], [-1.843, -9.905, 11.911], [-5.522, -2.689, 12.083], [-5.524, -7.856, 12.075], [-3.353, -1.574, 12.777], [-3.351, -6.737, 12.78], [-0.33, -1.57, 12.782], [-0.338, -6.736, 12.778], [-3.995, -4.132, 13.454], [-4.004, -9.298, 13.441], [-7.048, -4.133, 13.453], [-7.053, -9.298, 13.442], [-1.837, -0.042, 14.21], [-1.847, -5.212, 14.218], [-5.52, -2.28, 14.373], [-5.53, -7.453, 14.357], [-0.086, -2.499, 14.336], [-0.1, -7.67, 14.323], [-3.588, -2.501, 14.332], [-3.597, -7.672, 14.329], [-1.836, -3.044, 14.626], [-1.849, -8.218, 14.617], [-5.524, -5.269, 14.854], [-5.524, -0.084, 14.855], [-0.178, -0.997, 15.378], [-0.198, -6.19, 15.389], [-3.492, -0.997, 15.357], [-3.511, -6.185, 15.384], [-8.478, -2.857, 17.673], [-13.144, -1.937, 17.742], [-10.487, -0.96, 17.652], [-9.085, -5.65, 17.717], [-6.418, -4.672, 17.781], [-11.144, -3.796, 17.691], [-9.759, -8.492, 17.706], [-7.083, -7.535, 17.586], [-11.761, -6.601, 17.701], [-7.743, -10.35, 17.645], [-12.452, -9.373, 17.766], [-10.083, -2.54, 20.082], [-7.413, -1.614, 20.104], [-12.092, -0.674, 20.126], [-10.749, -5.374, 20.125], [-8.082, -4.432, 20.134], [-12.753, -3.49, 20.176], [-11.405, -8.182, 20.147], [-8.735, -7.249, 20.092], [-13.429, -6.332, 20.096], [-9.42, -10.088, 20.063], [-6.756, -9.135, 20.102], [-11.718, -2.266, 22.53], [-9.041, -1.327, 22.53], [-6.363, -0.387, 22.53], [-12.387, -5.086, 22.53], [-9.71, -4.146, 22.53], [-7.033, -3.206, 22.53], [-13.056, -7.905, 22.53], [-10.379, -6.965, 22.53], [-7.702, -6.025, 22.53], [-11.048, -9.784, 22.53], [-8.371, -8.844, 22.53], [-8.594, -2.893, 24.883], [-13.279, -1.953, 24.883], [-10.602, -1.013, 24.883], [-9.264, -5.712, 24.883], [-6.586, -4.772, 24.883], [-11.272, -3.832, 24.883], [-9.933, -8.531, 24.883], [-7.256, -7.591, 24.883], [-11.941, -6.652, 24.883], [-7.925, -10.41, 24.883], [-12.61, -9.471, 24.883]]}, "structure_relaxed_by_DFT": {"cell_angstrom": [[-7.362, 0.0, 0.0], [0.0, -10.337, 0.0], [0.0, 0.0, 30.383]], "elements": ["O", "O", "O", "O", "Y", "Y", "O", "O", "Al", "Al", "Al", "Al", "O", "O", "Y", "Y", "O", "O", "O", "O", "O", "O", "O", "O", "Y", "Y", "O", "O", "Al", "Al", "Al", "Al", "O", "O", "Y", "Y", "O", "O", "O", "O", "O", "O", "O", "O", "Y", "Y", "O", "O", "Al", "Al", "Al", "Al", "O", "O", "Y", "Y", "O", "O", "O", "O", "O", "O", "O", "O", "Y", "Y", "O", "O", "Al", "Al", "Al", "Al", "O", "O", "Y", "Y", "O", "O", "O", "O", "Ag", "Ag", "Ag", "Ag", "Ag", "Ag", "Ag", "Ag", "Ag", "Ag", "Ag", "Ag", "Ag", "Ag", "Ag", "Ag", "Ag", "Ag", "Ag", "Ag", "Ag", "Ag", "Ag", "Ag", "Ag", "Ag", "Ag", "Ag", "Ag", "Ag", "Ag", "Ag", "Ag", "Ag", "Ag", "Ag", "Ag", "Ag", "Ag", "Ag", "Ag", "Ag", "Ag", "Ag"], "positions_angstrom": [[-7.246, -3.524, 5.5], [-7.246, -8.692, 5.5], [-3.8, -3.524, 5.5], [-3.8, -8.693, 5.5], [-1.842, -2.726, 6.146], [-1.842, -7.895, 6.146], [-5.522, -0.428, 6.19], [-5.522, -5.597, 6.19], [-7.26, -5.041, 6.499], [-7.26, -10.21, 6.499], [-3.785, -5.041, 6.499], [-3.785, -10.21, 6.499], [-1.841, -4.952, 6.425], [-1.841, -10.12, 6.425], [-5.522, -2.613, 6.552], [-5.522, -7.782, 6.552], [-3.39, -1.499, 7.439], [-3.39, -6.668, 7.439], [-0.292, -1.499, 7.439], [-0.292, -6.668, 7.439], [-4.002, -4.132, 8.054], [-4.002, -9.301, 8.054], [-7.042, -4.132, 8.054], [-7.042, -9.301, 8.054], [-1.841, -0.115, 8.748], [-1.841, -5.284, 8.748], [-5.522, -2.137, 8.93], [-5.522, -7.305, 8.93], [-7.33, -2.571, 9.038], [-7.33, -7.74, 9.038], [-3.714, -2.571, 9.038], [-3.714, -7.74, 9.038], [-1.841, -2.997, 9.087], [-1.841, -8.166, 9.087], [-5.522, -5.116, 9.427], [-5.522, -10.284, 9.427], [-0.323, -1.067, 10.169], [-0.323, -6.236, 10.169], [-3.358, -1.067, 10.169], [-3.358, -6.236, 10.169], [-7.05, -3.644, 10.675], [-7.051, -8.813, 10.672], [-3.996, -3.644, 10.674], [-3.996, -8.813, 10.671], [-1.842, -2.535, 11.374], [-1.843, -7.705, 11.374], [-5.524, -0.424, 11.677], [-5.524, -5.589, 11.682], [-0.021, -5.166, 11.778], [-0.019, -10.336, 11.774], [-3.665, -5.166, 11.777], [-3.667, -10.336, 11.774], [-1.843, -4.725, 11.893], [-1.843, -9.898, 11.886], [-5.523, -2.683, 12.073], [-5.526, -7.85, 12.066], [-3.357, -1.561, 12.761], [-3.356, -6.724, 12.763], [-0.328, -1.558, 12.765], [-0.334, -6.724, 12.765], [-3.997, -4.119, 13.419], [-4.002, -9.287, 13.406], [-7.051, -4.121, 13.421], [-7.055, -9.287, 13.41], [-1.841, -0.036, 14.201], [-1.846, -5.206, 14.218], [-5.525, -2.286, 14.349], [-5.53, -7.46, 14.335], [-0.088, -2.486, 14.317], [-0.099, -7.663, 14.309], [-3.593, -2.492, 14.313], [-3.601, -7.66, 14.307], [-1.838, -3.031, 14.586], [-1.854, -8.205, 14.58], [-5.53, -5.266, 14.809], [-5.523, -0.082, 14.813], [-0.171, -0.981, 15.344], [-0.186, -6.184, 15.364], [-3.505, -0.989, 15.326], [-3.526, -6.172, 15.351], [-8.437, -2.874, 17.621], [-13.102, -1.958, 17.702], [-10.447, -0.974, 17.607], [-9.044, -5.661, 17.674], [-6.376, -4.694, 17.741], [-11.103, -3.812, 17.634], [-9.727, -8.507, 17.63], [-7.05, -7.552, 17.566], [-11.72, -6.622, 17.637], [-7.707, -10.377, 17.587], [-12.421, -9.395, 17.713], [-10.064, -2.548, 19.995], [-7.391, -1.618, 20.022], [-12.073, -0.677, 20.042], [-10.729, -5.381, 20.03], [-8.059, -4.436, 20.046], [-12.731, -3.494, 20.089], [-11.384, -8.184, 20.047], [-8.716, -7.258, 20.007], [-13.406, -6.336, 20.019], [-9.399, -10.093, 19.976], [-6.736, -9.142, 20.017], [-11.722, -2.263, 22.401], [-9.044, -1.324, 22.401], [-6.367, -0.384, 22.401], [-12.391, -5.082, 22.401], [-9.714, -4.143, 22.401], [-7.036, -3.203, 22.401], [-13.06, -7.902, 22.401], [-10.383, -6.962, 22.401], [-7.706, -6.022, 22.401], [-11.052, -9.781, 22.401], [-8.375, -8.841, 22.401], [-8.598, -2.89, 24.754], [-13.283, -1.95, 24.754], [-10.606, -1.01, 24.754], [-9.268, -5.709, 24.754], [-6.59, -4.769, 24.754], [-11.275, -3.83, 24.754], [-9.937, -8.528, 24.754], [-7.26, -7.588, 24.754], [-11.945, -6.649, 24.754], [-7.929, -10.408, 24.754], [-12.614, -9.468, 24.754]]}, "run_times": ["search of a film's placings with PET-MAD (124 atoms): 49 s on 16 vCPUs (AMD EPYC).", "r²SCAN+rVV10 relaxation of a slab, 5 runs (44 to 124 atoms): 60 to 423 s each on 16 vCPUs (AMD EPYC, Intel Xeon).", "r²SCAN+rVV10 levels of a slab (124 atoms): 107 s on 16 vCPUs (AMD EPYC)."]}